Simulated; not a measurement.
{"formula": "Co2(SeO3)F2", "space_group": "Pnma", "property": "electric field gradients and quadrupole couplings", "method": {"name": "r²SCAN+U (U = 2.3 eV on Co)", "program": "dft", "known_error": "In our tests on 74 crystals, none a known magnet or with a U, 83 quadrupole couplings lay typically 10% from the measured ones, but small ones can be far off, and in four salts with nearly degenerate d orbitals Fe's Mössbauer splittings were mostly 1.6 to 3 times too large."}, "notes": ["The gradients are for atoms at rest. Vzz is the tensor's principal value of largest size. A coupling is the size of eQVzz/h, for the isotope's tabulated quadrupole moment Q (Stone, IAEA, INDC(NDS)-0833, 2021). A site's number counts its element's sites in the structure's order.", "The gradients are those of the magnetic state, whose order, uneven filling of the orbitals or slight distortion can give a site a gradient or an asymmetry that the structure's symmetry forbids. Where it makes a site's atoms differ, the largest is given. An NQR line leaves out the hyperfine field of that order, which would split it.", "The remaining notes are on the crystal's structure and ground state.", "In our tests on oxides, the gap in r²SCAN with a U missed measured ones by 0.5 eV on average, and was about as often too wide as too narrow.", "r²SCAN+U can choose the wrong magnetic order, or give one to a crystal that really has none."], "caution": "The crystal's structure or ground state is in some doubt; see the notes after the results.", "values": {"sites": {"Co": {"Vzz_1e21_V_per_m2": 9.21, "asymmetry": 0.67, "Vzz_axis": "at 51° to its shortest bond (to F)", "isotope": "59Co", "quadrupole_coupling_size_MHz": 93.5, "highest_NQR_line_MHz": 19.1}, "Se": {"Vzz_1e21_V_per_m2": -37.0, "asymmetry": 0.01}, "O1": {"Vzz_1e21_V_per_m2": 13.2, "asymmetry": 0.65, "isotope": "17O", "quadrupole_coupling_size_MHz": 8.17, "highest_NQR_line_MHz": 2.29}, "O2": {"Vzz_1e21_V_per_m2": 13.8, "asymmetry": 0.28, "isotope": "17O", "quadrupole_coupling_size_MHz": 8.52, "highest_NQR_line_MHz": 2.52}, "F": {"Vzz_1e21_V_per_m2": -6.27, "asymmetry": 0.44}}}, "structure": {"cell": {"a": 7.299, "b": 10, "c": 5.337}, "sites": [["Co", "8d", 0.0927, 0.0651, 0.2469], ["Se", "4c", 0.3162, 0.25, 0.6476], ["O", "4c", 0.164, 0.25, 0.3964], ["O", "8d", 0.0423, 0.6204, 0.0742], ["F", "8d", 0.1584, 0.5456, 0.5739]], "relaxed_in": "r²SCAN+U (U = 2.3 eV on Co)", "starting_structure": "a measured one from the Crystallography Open Database"}, "ground_state": {"method": "r²SCAN+U", "program": "dft", "energy_above_hull_meV_per_atom": 0, "magnetic_order": "antiferromagnetic"}, "notes_on_the_results": {"notes": ["By Löwdin's projections, Co's d orbitals hold 7.20 electrons, and dxy + dx²−y² − (dxz + dyz)/2 − dz² is +0.34, with z along the axis of Vzz. These counts move charge from anions to cations, so they compare only between sites with like neighbours, and to about 0.03 electron. A positive imbalance makes Vzz more positive, but uneven p orbitals, which aren't counted, often outweigh it.", "The remaining notes are on the crystal's structure and ground state.", "The electrons with a U may settle in several states, and this is the lowest that a search found in this cell."]}, "run_times": {"this_property": ["r²SCAN+U single point with electric field gradients (32 atoms, 96 k-points, spin-polarised): 96 s on 16 vCPUs (AMD EPYC).", "r²SCAN+U single point (32 atoms, 96 k-points, spin-polarised): 2.1 min on 16 vCPUs (AMD EPYC).", "Together these used 59 vCPU-minutes."]}}